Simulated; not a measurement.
{"material": "amorphous SiO₂/largely crystalline HfO₂ with an oxide layer of 75% Be and 25% Ge", "family": "dipole layers between amorphous silica and largely crystalline hafnia", "design": {"dopant": "Be", "codopant": "Ge", "share": 25}, "added_cations_1e14_per_cm2": {"Be": 5.44, "Ge": 1.81}, "method": "Learned potentials made this structure. NEP89 quenched the two films, and PET-MAD relaxed them, and then, with every mass set to 25 u, melted the middle of the stack at 5000 K, held it at 3200 K for 4.5 ps, cooled it to 1400 K in 9 ps and then to 100 K, and relaxed it. r²SCAN at 500 eV (PAW, Γ point, dipole correction) then relaxed it for up to 12 steps, towards 0.12 eV/Å. Atoms tagged 0 stayed where the potentials put them, and those tagged 2 moved as one body. The undoped stacks' and crystalline oxides' values were calculated beforehand in the DFT code, with the same PAW files. A threshold shift is the vacuum step of a blank, which is the same stack with a layer of HfO₂, less this stack's.", "check_against_measurements": "This method missed its check: for six elements, differences between mean shifts were 0.32 V off, where 0.25 was allowed and predicting no change gives 0.44. That supports a large change's direction, and not its size. The other quantities are unchecked. No measured shift was compared for Be. No measured shift was compared for Ge.", "limits": "There is no silicon channel, gate metal or fixed charge, and the layer was put at the interface by hand. The potentials have no explicit long-range electrostatics. PET-MAD's energies favour large dipoles more than r²SCAN's do, so it probably exaggerates differences between layers. The slab's free faces can set its gap. The melt's height is fixed by an assumed volume for each oxide, which the added thickness mostly repeats.", "note": "This is one small glass. Its step scatters from glass to glass by 0.6 to 1.2 V, depending on the layer, so only the mean of many is a prediction. A state's shares are as the DFT code divides it among the atoms, and another division would give other shares.", "zero_of_the_shifts": "The blank only adds HfO₂ to HfO₂, which should shift nothing, yet its vacuum step lies 0.26 ± 0.05 V from that of the stack with no layer, for an unknown cause. So the zero of these shifts is unsure by about that much, and those from the blank were mostly more negative than the measured ones.", "threshold_shift_of_all_cells_V": {"mean": 0.095, "standard_error": 0.079, "cells": 124, "mean_from_the_stack_with_no_layer": 0.355}, "r2SCAN": {"vacuum_step_hafnia_less_silica_eV": -1.292, "slab_gap_eV": 4.41, "highest_filled_state_shares": {"O": 0.94, "Si": 0.0, "Hf": 0.04, "Ge": 0.0, "Be": 0.02}, "lowest_empty_state_shares": {"O": 0.4, "Si": 0.0, "Hf": 0.6, "Ge": 0.0, "Be": 0.0}, "threshold_shift_V": 0.544, "largest_force_left_eV_per_angstrom": 0.249, "dopants": {"Be": {"effective_coordination_number": 2.93, "oxygen_bond_angstrom": 1.549, "share_of_its_oxygens_on_Si": 0.41, "share_of_its_oxygens_on_Hf": 0.47}, "Ge": {"effective_coordination_number": 3.85, "oxygen_bond_angstrom": 1.753, "share_of_its_oxygens_on_Si": 0.38, "share_of_its_oxygens_on_Hf": 0.38}}, "Si_O_Si_bridges": 44, "oxygens_on_one_Si": 8, "O_O_bonds": 0}, "structure_from_the_learned_potentials": {"cell_angstrom": [10.5, 10.5, 28.0], "elements": "O Si Si O Si Si O O O O O O O O Si Si O Si O O Si O Si O O O O O O O O O Si Si Si Si O Si O O O O O O O O O Si Si Si O O Si O Si Si Si O O Si O Si O O O O O O O O Si O O O O Hf O Hf Hf O O Hf O O Hf O O O O O O O O O Hf O O O O Hf Hf O Hf Hf Hf O O Hf O Hf O O Hf Hf Hf O Hf O Hf Hf O Hf O O O O O O O O O O O O Hf O O Hf O O Hf Hf O O O O O Ge O Be Be O O O Ge O Be O Be O Be Be", "tags": "001111010100100111101010100001111000001110011111100001000101111000001001212112212111211222221112121212211222212222211212111111122121111222211212111111111111111111", "positions_angstrom": [[3.792, 8.636, 7.709], [7.759, 6.128, 5.976], [9.816, 1.228, 9.55], [5.383, 9.854, 12.145], [0.046, 8.747, 8.995], [1.811, 7.79, 11.279], [2.529, 9.743, 5.78], [2.419, 6.656, 10.281], [0.84, 8.974, 7.583], [9.666, 7.391, 8.986], [9.82, 1.981, 8.111], [0.315, 0.647, 6.091], [0.962, 8.756, 10.332], [5.934, 2.507, 5.685], [5.158, 8.145, 8.45], [5.712, 1.01, 12.083], [8.02, 3.619, 11.929], [3.229, 1.044, 9.119], [7.186, 1.364, 12.853], [5.305, 6.587, 8.068], [1.74, 2.692, 11.102], [7.894, 6.068, 7.587], [5.656, 5.931, 12.468], [7.062, 10.428, 5.64], [6.7, 3.274, 9.548], [6.581, 5.103, 5.528], [7.075, 1.338, 7.838], [5.059, 8.904, 5.402], [7.426, 7.683, 5.567], [5.133, 8.356, 10.045], [3.845, 7.551, 15.053], [5.971, 1.092, 10.496], [7.44, 4.287, 10.605], [0.003, 4.905, 6.115], [1.467, 10.311, 6.864], [2.9, 5.617, 5.909], [6.392, 8.9, 7.707], [5.436, 4.038, 5.993], [4.0, 5.775, 12.237], [6.131, 7.416, 12.739], [8.639, 1.19, 10.682], [0.161, 3.307, 5.961], [8.515, 2.015, 5.789], [4.1, 4.8, 9.818], [1.829, 2.188, 12.67], [0.46, 2.002, 10.419], [2.946, 2.259, 10.133], [8.51, 0.482, 12.14], [6.088, 1.846, 9.047], [7.073, 1.446, 6.219], [10.377, 5.223, 7.714], [4.625, 1.343, 8.417], [3.629, 8.592, 6.073], [8.686, 5.004, 9.825], [6.535, 8.962, 6.068], [9.963, 1.967, 6.491], [4.356, 5.309, 8.333], [1.897, 4.292, 11.234], [9.2, 5.596, 5.394], [3.09, 5.343, 10.941], [3.419, 10.289, 10.12], [4.252, 9.282, 11.046], [9.793, 10.161, 9.16], [1.372, 5.433, 5.441], [4.016, 4.548, 5.322], [2.956, 5.472, 7.534], [5.168, 4.098, 7.608], [2.117, 0.875, 7.938], [9.848, 0.71, 13.032], [3.246, 7.139, 5.501], [9.157, 5.873, 8.566], [7.977, 9.492, 12.188], [4.209, 7.432, 22.678], [0.453, 6.163, 18.369], [0.712, 10.246, 22.633], [5.855, 10.413, 18.497], [4.174, 9.148, 18.904], [0.711, 3.627, 21.143], [4.212, 8.878, 21.156], [5.925, 4.14, 16.567], [5.963, 5.042, 20.662], [2.338, 5.07, 18.483], [0.13, 2.452, 15.075], [7.613, 6.314, 15.678], [4.21, 3.626, 21.146], [2.151, 0.469, 14.372], [0.815, 7.217, 15.415], [5.963, 10.291, 20.672], [0.71, 4.992, 22.618], [7.709, 10.246, 22.633], [7.713, 4.993, 22.618], [2.461, 5.04, 20.662], [7.666, 3.812, 19.047], [1.144, 7.123, 12.542], [2.458, 0.027, 18.591], [7.708, 2.188, 22.674], [5.569, 6.754, 17.635], [7.708, 7.433, 22.677], [4.239, 0.129, 16.15], [5.96, 6.288, 22.248], [0.882, 7.767, 17.248], [4.209, 2.186, 22.676], [0.711, 8.88, 21.159], [2.229, 6.721, 14.192], [4.427, 2.004, 16.824], [2.462, 2.512, 20.861], [9.461, 7.765, 20.867], [7.711, 8.879, 21.157], [9.46, 10.292, 20.677], [6.053, 5.003, 18.476], [5.96, 7.765, 20.866], [2.46, 10.293, 20.674], [9.46, 6.287, 22.248], [9.459, 1.045, 22.257], [2.46, 6.288, 22.248], [6.242, 1.469, 17.412], [9.364, 4.89, 18.556], [0.711, 2.188, 22.673], [9.586, 10.196, 18.526], [5.96, 1.041, 22.255], [2.811, 6.814, 17.656], [7.538, 7.684, 17.158], [4.511, 1.746, 12.743], [9.428, 8.558, 17.183], [2.232, 4.864, 14.432], [2.257, 3.847, 16.928], [4.082, 1.238, 18.731], [9.46, 2.513, 20.863], [4.215, 10.244, 22.63], [4.223, 4.215, 18.915], [4.212, 4.992, 22.619], [0.661, 3.732, 19.012], [0.784, 9.038, 19.007], [9.496, 1.068, 17.166], [4.225, 8.178, 16.844], [9.462, 5.04, 20.661], [5.959, 2.513, 20.862], [7.709, 3.627, 21.144], [2.461, 7.766, 20.866], [0.732, 1.059, 18.965], [0.548, 2.349, 17.382], [2.461, 1.043, 22.256], [7.68, 9.412, 18.981], [0.711, 7.432, 22.677], [8.001, 3.515, 14.651], [6.135, 9.085, 16.905], [6.366, 5.399, 11.104], [6.84, 4.82, 15.225], [3.63, 2.682, 15.026], [2.678, 3.846, 15.4], [9.324, 3.274, 15.453], [7.915, 6.302, 18.536], [5.961, 4.914, 13.719], [3.131, 8.55, 11.917], [0.742, 1.368, 13.853], [2.285, 9.274, 16.848], [7.637, 2.99, 13.195], [9.598, 3.881, 16.835], [3.344, 1.843, 13.746], [2.192, 1.272, 16.897], [2.661, 0.094, 15.862], [6.678, 8.751, 12.413]]}, "structure_after_r2SCAN": {"cell_angstrom": [10.5, 10.5, 28.0], "elements": "O Si Si O Si Si O O O O O O O O Si Si O Si O O Si O Si O O O O O O O O O Si Si Si Si O Si O O O O O O O O O Si Si Si O O Si O Si Si Si O O Si O Si O O O O O O O O Si O O O O Hf O Hf Hf O O Hf O O Hf O O O O O O O O O Hf O O O O Hf Hf O Hf Hf Hf O O Hf O Hf O O Hf Hf Hf O Hf O Hf Hf O Hf O O O O O O O O O O O O Hf O O Hf O O Hf Hf O O O O O Ge O Be Be O O O Ge O Be O Be O Be Be", "tags": "001111010100100111101010100001111000001110011111100001000101111000001001212112212111211222221112121212211222212222211212111111122121111222211212111111111111111111", "positions_angstrom": [[3.792, 8.636, 7.709], [7.759, 6.128, 5.976], [9.753, 1.19, 9.52], [5.204, 9.868, 12.169], [0.035, 8.73, 8.981], [1.716, 7.684, 11.26], [2.529, 9.743, 5.78], [2.258, 6.512, 10.267], [0.84, 8.974, 7.583], [9.649, 7.384, 8.975], [9.82, 1.981, 8.111], [0.315, 0.647, 6.091], [0.935, 8.717, 10.321], [5.934, 2.507, 5.685], [5.158, 8.145, 8.45], [5.62, 0.989, 12.004], [8.006, 3.578, 11.887], [3.228, 1.017, 9.108], [7.095, 1.29, 12.754], [5.305, 6.587, 8.068], [1.678, 2.543, 11.133], [7.894, 6.068, 7.587], [5.534, 5.87, 12.447], [7.062, 10.428, 5.64], [6.638, 3.251, 9.577], [6.581, 5.103, 5.528], [7.075, 1.338, 7.838], [5.059, 8.904, 5.402], [7.426, 7.683, 5.567], [5.106, 8.352, 10.046], [3.49, 7.166, 15.014], [5.937, 0.974, 10.435], [7.406, 4.283, 10.6], [0.003, 4.905, 6.115], [1.467, 10.311, 6.864], [2.9, 5.617, 5.909], [6.392, 8.9, 7.707], [5.436, 4.038, 5.993], [3.888, 5.678, 12.198], [5.948, 7.378, 12.73], [8.501, 1.162, 10.552], [0.161, 3.307, 5.961], [8.515, 2.015, 5.789], [4.036, 4.748, 9.79], [1.808, 1.901, 12.682], [0.384, 1.898, 10.456], [2.888, 2.197, 10.14], [8.363, 0.393, 11.982], [6.084, 1.821, 9.045], [7.073, 1.446, 6.219], [10.377, 5.223, 7.714], [4.625, 1.343, 8.417], [3.629, 8.592, 6.073], [8.649, 4.999, 9.81], [6.535, 8.962, 6.068], [9.963, 1.967, 6.491], [4.356, 5.309, 8.333], [1.85, 4.139, 11.297], [9.2, 5.596, 5.394], [2.994, 5.227, 10.911], [3.357, 10.246, 10.096], [4.15, 9.225, 11.033], [9.757, 10.127, 9.132], [1.372, 5.433, 5.441], [4.016, 4.548, 5.322], [2.956, 5.472, 7.534], [5.168, 4.098, 7.608], [2.117, 0.875, 7.938], [9.702, 0.632, 12.824], [3.246, 7.139, 5.501], [9.157, 5.873, 8.566], [7.793, 9.417, 12.005], [3.828, 7.03, 22.622], [0.087, 5.759, 18.336], [0.331, 9.845, 22.577], [5.474, 10.025, 18.463], [3.802, 8.743, 18.851], [0.33, 3.225, 21.087], [3.831, 8.476, 21.1], [5.75, 3.869, 16.462], [5.582, 4.64, 20.605], [1.975, 4.663, 18.428], [-0.07, 2.177, 14.998], [7.4, 6.082, 15.639], [3.83, 3.224, 21.089], [1.453, -0.271, 14.402], [0.441, 6.709, 15.388], [5.582, 9.89, 20.615], [0.329, 4.59, 22.562], [7.328, 9.844, 22.576], [7.332, 4.591, 22.562], [2.08, 4.639, 20.606], [7.303, 3.404, 18.99], [0.989, 7.026, 12.496], [2.066, -0.397, 18.538], [7.328, 1.786, 22.618], [5.228, 6.383, 17.586], [7.328, 7.031, 22.621], [3.804, -0.355, 16.011], [5.579, 5.886, 22.192], [0.497, 7.344, 17.2], [3.828, 1.784, 22.62], [0.33, 8.478, 21.102], [1.894, 6.374, 14.165], [3.991, 1.476, 16.693], [2.081, 2.11, 20.805], [9.08, 7.364, 20.81], [7.33, 8.478, 21.101], [9.079, 9.89, 20.62], [5.698, 4.604, 18.389], [5.579, 7.363, 20.809], [2.079, 9.891, 20.618], [9.079, 5.885, 22.192], [9.078, 0.643, 22.201], [2.08, 5.886, 22.192], [5.818, 1.052, 17.303], [8.996, 4.49, 18.508], [0.33, 1.787, 22.617], [9.222, 9.816, 18.464], [5.579, 0.639, 22.199], [2.449, 6.403, 17.625], [7.181, 7.354, 17.168], [4.513, 1.929, 12.578], [9.083, 8.196, 17.141], [2.0, 4.49, 14.3], [1.888, 3.455, 16.85], [3.694, 0.805, 18.649], [9.079, 2.111, 20.806], [3.834, 9.842, 22.574], [3.862, 3.833, 18.844], [3.831, 4.59, 22.562], [0.295, 3.32, 18.958], [0.406, 8.635, 18.964], [9.127, 0.692, 17.104], [3.858, 7.787, 16.808], [9.081, 4.639, 20.605], [5.578, 2.111, 20.806], [7.328, 3.226, 21.088], [2.08, 7.365, 20.81], [0.365, 0.664, 18.905], [0.187, 1.952, 17.316], [2.08, 0.641, 22.2], [7.311, 9.007, 18.922], [0.33, 7.031, 22.621], [7.84, 3.329, 14.552], [5.746, 8.722, 16.88], [6.318, 5.383, 11.1], [6.662, 4.588, 15.159], [3.298, 2.348, 14.941], [2.319, 3.501, 15.35], [9.139, 3.025, 15.347], [7.553, 5.901, 18.479], [5.802, 4.803, 13.654], [3.052, 8.429, 11.856], [0.566, 1.037, 13.824], [1.893, 8.836, 16.826], [7.584, 2.864, 13.088], [9.289, 3.52, 16.778], [3.3, 2.116, 13.456], [1.818, 0.842, 16.812], [2.198, -0.392, 15.773], [6.514, 8.694, 12.351]]}, "run_times": ["melt and quench of 2 cells with the learned potential PET-MAD, 64 runs (162 atoms): 2,275 to 5,627 s each on 4 vCPUs (AMD EPYC, Intel Xeon).", "r²SCAN relaxation, 128 runs (162 atoms): 109 to 960 s each on 16 vCPUs (AMD EPYC, Intel Xeon).", "HSE06 single point, 4 runs (162 atoms): 334 to 816 s each on 16 vCPUs (AMD EPYC, Intel Xeon)."]}